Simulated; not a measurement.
{"formula": "Ba2LaBiO6", "space_group": "C2/m", "property": "point defect", "of": {"defect": "La vacancy"}, "method": {"name": "HSE06 supercell at one k-point, with the atoms held where r²SCAN left them after a search in PBEsol, and corrected for its size", "program": "VASP 6.6.1, with our DFT code for the band gap and the permittivities, and pydefect 0.10.1 for the correction", "known_error": "This sort of defect wasn't checked systematically, but donors' levels deeper than 0.1 eV were 0.3 eV from measured ones on average, and anion vacancies' 0.5 eV."}, "notes": ["Charges from +3 to −3 were calculated, in a supercell of 60 atoms whose images lie 10.7 Å apart. There, at one mean-value k-point, away from Γ, VASP relaxed 53 defect structures with PBEsol, and then, with r²SCAN, the best at each charge that the defect held. A relaxation stops, often at its first step in the second functional, once it is predicted to gain under 4 meV more in the first or 8 meV in the second, and that gain is counted. One that runs out of steps may have up to 50 meV left. The size correction (after Kumagai and Oba) uses a static permittivity of 19 to 29 by axis.", "Each charge's spin was chosen at a k-point that splits degenerate levels, and in PBEsol unless another came close there, so a higher one may be the true one. Only the nearest neighbours are listed, so longer bonds may be left out.", "The remaining notes are on the crystal's structure and ground state.", "The gap in r²SCAN is typically 20 to 30% too narrow, by our tests."], "caution": "Some of these results are doubtful; see the notes after them.", "values": {"stable_charges": null, "transition_levels": null}, "structure": {"cell": {"a": 10.715, "b": 6.205, "c": 6.27, "beta": 125.11}, "sites": [["Ba", "4i", 0.2475, 0, 0.739], ["La", "2a", 0, 0, 0], ["Bi", "2d", 0, 0.5, 0.5], ["O", "4i", 0.266, 0, 0.1887], ["O", "8j", 0.043, 0.2613, 0.3099]], "relaxed_in": "r²SCAN", "starting_structure": "a calculated one from the Materials Project"}, "ground_state": {"method": "r²SCAN", "program": "our DFT code", "energy_above_hull_meV_per_atom": 0, "magnetic_order": "none"}, "notes_on_the_results": {"notes": ["The defect's levels aren't settled, since at a charge of +1 the whole cell rearranged. Started from the same rearrangement, the perfect supercell gains nothing that matters in PBEsol, so the rearrangement is the defect's own, and reaches too far for this cell. The study goes on without counting those runs of the defect, so none of the numbers below is settled.", "VASP then ran HSE06 on eight of the defect's structures and on the perfect cell, with the atoms held. Those are the states that were stable in r²SCAN or might become so, and the hybrid hasn't tested any other charge. The valence-band top is the perfect cell's highest level, moved by r²SCAN's step from its k-point to the true top, and the gap of 3.5 eV is HSE06's by our DFT code. These values leave out spin–orbit coupling, which narrows the ground state's gap by 0.03 eV.", "As the Fermi level rises through the gap, the defect's charge goes from +2 to +1, then 0, then −3. (+2/+1) lies 1.33 eV above the valence-band top and 2.17 eV below the conduction-band bottom. (+1/0) lies 1.44 eV above the valence-band top and 2.06 eV below the conduction-band bottom. (0/−3) lies 1.63 eV above the valence-band top and 1.87 eV below the conduction-band bottom. It takes more than one electron at once (negative U), and there the charge −1 lies 0.11 eV higher and −2 lies 0.61 eV higher.", "Counting from the valence-band top, the study from r²SCAN's energies, in the same gap, has (+2/+1) at 1.21 eV; (+1/0) at 1.53 eV; (0/−3) at 1.55 eV.", "At a charge of −3, its 6 nearest O (at first 2.37 Å away) move about 0.05 Å outwards. At a charge of 0, with one unpaired electron and 93% of the atoms' spin on two O, one O atom nearby moves 1.8 Å, and then has 1 O at 1.34 Å. At a charge of +1, with two unpaired electrons and 93% of the atoms' spin on two O, one O atom nearby moves 1.3 Å towards the site, and then has 1 O at 1.24 Å, while 2 other O atoms move 0.7 to 1.1 Å towards the site. At a charge of +2, with one unpaired electron and 93% of the atoms' spin on three O, one O atom nearby moves 1.9 Å towards the site, and then has 2 O at 1.36 Å.", "At a charge of +1, HSE06 leaves a force of 2.3 eV/Å, net of any in the perfect cell, on an atom, so that state might gain up to some tenths of an eV by relaxing.", "At a charge of +1 at least one starting structure didn't settle, or rearranged the whole cell, and is left out. At a charge of −1 or above, the vacancy's holes can bond the anions around it in many ways. So further starting structures brought those anions together, or moved one towards the empty site. The most promising new structures, if any, were also relaxed in r²SCAN, and count where it finds them clearly lower. A still lower one isn't ruled out.", "These further numbers aren't settled. Another state at a charge of +1 isn't counted, since the whole cell rearranged. If it is counted, then by HSE06's own states, at +2, +1, 0, −1, −2 and −3, (+2/+1) lies 1.19 eV above the valence-band top, and (+1/0) lies 1.58 eV above the valence-band top."]}, "run_times": {"this_property": ["Our DFT code, r²SCAN single point (10 atoms, 60 k-points): 8 s on 4 vCPUs (AMD EPYC).", "Our DFT code, HSE06 single point with band energies (10 atoms, 60 k-points, bands at 6 k-points): 86 s on 16 vCPUs (AMD EPYC).", "Our DFT code, r²SCAN single point with band energies (10 atoms, 5×5×5 k-mesh, bands at 4 k-points): 12 s on 4 vCPUs (AMD EPYC).", "Our DFT code, r²SCAN DFPT Γ-point phonons, permittivity and Born charges with their ground state (10 atoms, 96 k-points, further k-points of its own for the field's response): 30 s on 16 vCPUs (AMD EPYC).", "pydefect, finite-size charge corrections, 73 runs: 1 to 5 s each on 4 vCPUs, summing to 3.1 min.", "Its runs, timed or not, include those on the perfect crystal, and the semilocal search for the defect's structures."]}}